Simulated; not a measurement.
{"series": "Core levels after adsorption of HNMe2 on the bare (100) faces of cubic nitrides and carbides", "what_changes": "the compound", "about": "These values are gathered from the members' own records, and the series may have further members that aren't given here. A pair of members is compared in the methods that have both. The methods disagree on it if two put it in opposite orders, each by more than any stated margin, and it's otherwise too close to tell if one is within that margin. Signs are counted likewise. A percentage is null where the mean size is within the margin. Agreement between methods doesn't show that they're right.", "quantities": [{"quantity": "N 1s binding energy from the Fermi level, in eV", "methods_and_checks": ["Plane-wave PAW DFT in VASP 6.6.1, as the difference of total energies with and without a core hole, corrected on a surface for the hole's periodic images. Each functional takes the same structure, which r²SCAN+rVV10 in our DFT code relaxed, mostly from a learned potential's proposal. Each element's binding energies are tied to one measured line, so the functionals' agreement on their size shows little, and it's their changes between members that test them. The runs have a frozen core, and on our test molecules r²SCAN's 2p shifts of Al, Si, P and S were on average 6 to 7% larger than all-electron PySCF's, by up to 0.6 eV, and some metals' were off by as large a share or more. A small shift whose initial- and final-state parts nearly cancel can be off by a larger one. A member with unlike atoms of an element gives the sort that its note names. Unless the quantity names an element, that atom can be of another element from one member to the next, as the one that binds comes first. Outside metals each face has its own zero, its vacuum level, so a change of binding energy between faces includes that of their potentials, and spectra wouldn't show it as it stands. Members can differ in their site and coverage, and their own records have the known errors."], "members": [{"member": "bare TiN(100)", "note": "1s of N in HNMe2, bonded to H and 2 C, and to Ti of the surface; its own record has a doubt; its sort is unchecked against measurements. With a hole in every cell the work function is under 2 eV, so the species probably draws too many electrons.", "r²SCAN": 401.11, "RPBE": 401.03, "PBEsol": 401.04}, {"member": "bare cubic TaN(100), distorted", "note": "1s of N in HNMe2, bonded to H and 2 C, and to Ta of the surface; its own record has a doubt; its sort is unchecked against measurements. Here the slab is probably too thin or too distorted, so Ta's lines may be off by 0.8 eV, which can be most of a shift, and others are less sure.", "r²SCAN": 401.19, "RPBE": 401.14, "PBEsol": 401.12}], "agreement": {"margin": 0.1, "all methods": {"on_each_member's_sign": {"agree": 2, "disagree": 0}, "on_each_pair's_order": {"agree": 0, "disagree": 0, "too_close_to_tell": 1}}, "RPBE against r²SCAN": {"on_each_member's_sign": {"agree": 2, "disagree": 0}, "on_each_pair's_order": {"agree": 0, "disagree": 0, "too_close_to_tell": 1}, "mean_difference": -0.065, "mean_absolute_difference_as_percent_of_the_mean_size": 0.0, "mean_absolute_difference_in_changes_between_members_as_percent_of_their_mean_size": null}, "PBEsol against r²SCAN": {"on_each_member's_sign": {"agree": 2, "disagree": 0}, "on_each_pair's_order": {"agree": 0, "disagree": 0, "too_close_to_tell": 1}, "mean_difference": -0.07, "mean_absolute_difference_as_percent_of_the_mean_size": 0.0, "mean_absolute_difference_in_changes_between_members_as_percent_of_their_mean_size": null}}}, {"quantity": "shift from free HNMe2's N bonded to H and 2 C, in eV", "methods_and_checks": ["Plane-wave PAW DFT in VASP 6.6.1, as the difference of total energies with and without a core hole, corrected on a surface for the hole's periodic images. Each functional takes the same structure, which r²SCAN+rVV10 in our DFT code relaxed, mostly from a learned potential's proposal. Each element's binding energies are tied to one measured line, so the functionals' agreement on their size shows little, and it's their changes between members that test them. The runs have a frozen core, and on our test molecules r²SCAN's 2p shifts of Al, Si, P and S were on average 6 to 7% larger than all-electron PySCF's, by up to 0.6 eV, and some metals' were off by as large a share or more. A small shift whose initial- and final-state parts nearly cancel can be off by a larger one. A member with unlike atoms of an element gives the sort that its note names. Unless the quantity names an element, that atom can be of another element from one member to the next, as the one that binds comes first. Outside metals each face has its own zero, its vacuum level, so a change of binding energy between faces includes that of their potentials, and spectra wouldn't show it as it stands. Members can differ in their site and coverage, and their own records have the known errors."], "members": [{"member": "bare TiN(100)", "note": "1s of N in HNMe2, bonded to H and 2 C, and to Ti of the surface; counted from free HNMe2's N bonded to H and 2 C; its own record has a doubt; its sort is unchecked against measurements. With a hole in every cell the work function is under 2 eV, so the species probably draws too many electrons.", "r²SCAN": -1.04, "RPBE": -1.18, "PBEsol": -1.02}, {"member": "bare cubic TaN(100), distorted", "note": "1s of N in HNMe2, bonded to H and 2 C, and to Ta of the surface; counted from free HNMe2's N bonded to H and 2 C; its own record has a doubt; its sort is unchecked against measurements. Here the slab is probably too thin or too distorted, so Ta's lines may be off by 0.8 eV, which can be most of a shift, and others are less sure.", "r²SCAN": -0.39, "RPBE": -0.52, "PBEsol": -0.36}], "agreement": {"margin": 0.1, "all methods": {"on_each_member's_sign": {"agree": 2, "disagree": 0}, "on_each_pair's_order": {"agree": 1, "disagree": 0}}, "RPBE against r²SCAN": {"on_each_member's_sign": {"agree": 2, "disagree": 0}, "on_each_pair's_order": {"agree": 1, "disagree": 0}, "mean_difference": -0.135, "mean_absolute_difference_as_percent_of_the_mean_size": 18.9, "mean_absolute_difference_in_changes_between_members_as_percent_of_their_mean_size": 1.5}, "PBEsol against r²SCAN": {"on_each_member's_sign": {"agree": 2, "disagree": 0}, "on_each_pair's_order": {"agree": 1, "disagree": 0}, "mean_difference": 0.025, "mean_absolute_difference_as_percent_of_the_mean_size": 3.5, "mean_absolute_difference_in_changes_between_members_as_percent_of_their_mean_size": 1.5}}}, {"quantity": "C 1s binding energy from the Fermi level, in eV", "methods_and_checks": ["Plane-wave PAW DFT in VASP 6.6.1, as the difference of total energies with and without a core hole, corrected on a surface for the hole's periodic images. Each functional takes the same structure, which r²SCAN+rVV10 in our DFT code relaxed, mostly from a learned potential's proposal. Each element's binding energies are tied to one measured line, so the functionals' agreement on their size shows little, and it's their changes between members that test them. The runs have a frozen core, and on our test molecules r²SCAN's 2p shifts of Al, Si, P and S were on average 6 to 7% larger than all-electron PySCF's, by up to 0.6 eV, and some metals' were off by as large a share or more. A small shift whose initial- and final-state parts nearly cancel can be off by a larger one. A member with unlike atoms of an element gives the sort that its note names. Unless the quantity names an element, that atom can be of another element from one member to the next, as the one that binds comes first. Outside metals each face has its own zero, its vacuum level, so a change of binding energy between faces includes that of their potentials, and spectra wouldn't show it as it stands. Members can differ in their site and coverage, and their own records have the known errors."], "members": [{"member": "bare TiN(100)", "note": "1s of C in HNMe2, bonded to 3 H and N; its own record has a doubt; its sort is unchecked against measurements. With a hole in every cell the work function is under 2 eV, so the species probably draws too many electrons.", "r²SCAN": 287.18, "RPBE": 287.03, "PBEsol": 286.97}, {"member": "bare cubic TaN(100), distorted", "note": "1s of C in HNMe2, bonded to 3 H and N; its own record has a doubt; its sort is unchecked against measurements. Here the slab is probably too thin or too distorted, so Ta's lines may be off by 0.8 eV, which can be most of a shift, and others are less sure.", "r²SCAN": 287.02, "RPBE": 286.88, "PBEsol": 286.75}], "agreement": {"margin": 0.1, "all methods": {"on_each_member's_sign": {"agree": 2, "disagree": 0}, "on_each_pair's_order": {"agree": 1, "disagree": 0}}, "RPBE against r²SCAN": {"on_each_member's_sign": {"agree": 2, "disagree": 0}, "on_each_pair's_order": {"agree": 1, "disagree": 0}, "mean_difference": -0.145, "mean_absolute_difference_as_percent_of_the_mean_size": 0.1, "mean_absolute_difference_in_changes_between_members_as_percent_of_their_mean_size": 6.3}, "PBEsol against r²SCAN": {"on_each_member's_sign": {"agree": 2, "disagree": 0}, "on_each_pair's_order": {"agree": 1, "disagree": 0}, "mean_difference": -0.24, "mean_absolute_difference_as_percent_of_the_mean_size": 0.1, "mean_absolute_difference_in_changes_between_members_as_percent_of_their_mean_size": 37.5}}}, {"quantity": "shift from free HNMe2's C bonded to 3 H and N, in eV", "methods_and_checks": ["Plane-wave PAW DFT in VASP 6.6.1, as the difference of total energies with and without a core hole, corrected on a surface for the hole's periodic images. Each functional takes the same structure, which r²SCAN+rVV10 in our DFT code relaxed, mostly from a learned potential's proposal. Each element's binding energies are tied to one measured line, so the functionals' agreement on their size shows little, and it's their changes between members that test them. The runs have a frozen core, and on our test molecules r²SCAN's 2p shifts of Al, Si, P and S were on average 6 to 7% larger than all-electron PySCF's, by up to 0.6 eV, and some metals' were off by as large a share or more. A small shift whose initial- and final-state parts nearly cancel can be off by a larger one. A member with unlike atoms of an element gives the sort that its note names. Unless the quantity names an element, that atom can be of another element from one member to the next, as the one that binds comes first. Outside metals each face has its own zero, its vacuum level, so a change of binding energy between faces includes that of their potentials, and spectra wouldn't show it as it stands. Members can differ in their site and coverage, and their own records have the known errors."], "members": [{"member": "bare TiN(100)", "note": "1s of C in HNMe2, bonded to 3 H and N; counted from free HNMe2's C bonded to 3 H and N; its own record has a doubt; its sort is unchecked against measurements. With a hole in every cell the work function is under 2 eV, so the species probably draws too many electrons.", "r²SCAN": -1.52, "RPBE": -1.7, "PBEsol": -1.54}, {"member": "bare cubic TaN(100), distorted", "note": "1s of C in HNMe2, bonded to 3 H and N; counted from free HNMe2's C bonded to 3 H and N; its own record has a doubt; its sort is unchecked against measurements. Here the slab is probably too thin or too distorted, so Ta's lines may be off by 0.8 eV, which can be most of a shift, and others are less sure.", "r²SCAN": -1.11, "RPBE": -1.29, "PBEsol": -1.17}], "agreement": {"margin": 0.1, "all methods": {"on_each_member's_sign": {"agree": 2, "disagree": 0}, "on_each_pair's_order": {"agree": 1, "disagree": 0}}, "RPBE against r²SCAN": {"on_each_member's_sign": {"agree": 2, "disagree": 0}, "on_each_pair's_order": {"agree": 1, "disagree": 0}, "mean_difference": -0.18, "mean_absolute_difference_as_percent_of_the_mean_size": 13.7, "mean_absolute_difference_in_changes_between_members_as_percent_of_their_mean_size": 0.0}, "PBEsol against r²SCAN": {"on_each_member's_sign": {"agree": 2, "disagree": 0}, "on_each_pair's_order": {"agree": 1, "disagree": 0}, "mean_difference": -0.04, "mean_absolute_difference_as_percent_of_the_mean_size": 3.0, "mean_absolute_difference_in_changes_between_members_as_percent_of_their_mean_size": 9.8}}}, {"quantity": "shift from the substrate's own line, of a surface atom that the species has changed, in eV", "methods_and_checks": ["Plane-wave PAW DFT in VASP 6.6.1, as the difference of total energies with and without a core hole, corrected on a surface for the hole's periodic images. Each functional takes the same structure, which r²SCAN+rVV10 in our DFT code relaxed, mostly from a learned potential's proposal. Each element's binding energies are tied to one measured line, so the functionals' agreement on their size shows little, and it's their changes between members that test them. The runs have a frozen core, and on our test molecules r²SCAN's 2p shifts of Al, Si, P and S were on average 6 to 7% larger than all-electron PySCF's, by up to 0.6 eV, and some metals' were off by as large a share or more. A small shift whose initial- and final-state parts nearly cancel can be off by a larger one. A member with unlike atoms of an element gives the sort that its note names. Unless the quantity names an element, that atom can be of another element from one member to the next, as the one that binds comes first. Outside metals each face has its own zero, its vacuum level, so a change of binding energy between faces includes that of their potentials, and spectra wouldn't show it as it stands. Members can differ in their site and coverage, and their own records have the known errors."], "members": [{"member": "bare TiN(100)", "note": "2p3/2 of surface Ti bonded to 5 N, and to N of the species; its sort is unchecked against measurements", "r²SCAN": 0.17, "RPBE": 0.13, "PBEsol": 0.13}, {"member": "bare cubic TaN(100), distorted", "note": "4f7/2 of surface Ta bonded to 5 N, and to N of the species; its own record has a doubt; its sort is unchecked against measurements. Here the slab is probably too thin or too distorted, so Ta's lines may be off by 0.8 eV, which can be most of a shift, and others are less sure.", "r²SCAN": -0.11, "RPBE": -0.14, "PBEsol": -0.15}], "agreement": {"margin": 0.1, "all methods": {"on_each_member's_sign": {"agree": 2, "disagree": 0}, "on_each_pair's_order": {"agree": 1, "disagree": 0}}, "RPBE against r²SCAN": {"on_each_member's_sign": {"agree": 2, "disagree": 0}, "on_each_pair's_order": {"agree": 1, "disagree": 0}, "mean_difference": -0.035, "mean_absolute_difference_as_percent_of_the_mean_size": 25.0, "mean_absolute_difference_in_changes_between_members_as_percent_of_their_mean_size": 3.6}, "PBEsol against r²SCAN": {"on_each_member's_sign": {"agree": 2, "disagree": 0}, "on_each_pair's_order": {"agree": 1, "disagree": 0}, "mean_difference": -0.04, "mean_absolute_difference_as_percent_of_the_mean_size": 28.6, "mean_absolute_difference_in_changes_between_members_as_percent_of_their_mean_size": 0.0}}}]}